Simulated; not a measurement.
{"formula": "NpHfSe4", "space_group": "Imma", "property": "orbital make-up of the electronic states", "method": {"name": "r²SCAN+rVV10, with Löwdin's projections of the states", "program": "our DFT code", "known_error": "In our tests on 61 crystals, our DFT code and VASP agreed within 0.05 eV on a centre and 1 point on a share nine times in ten, but another choice of orbitals often changes a share by 10 to 60% of itself, and typically moves a centre by 0.1 eV, or by 0.3 for an early metal's d and 0.7 for a metal's p."}, "notes": ["Our DFT code projects the states on free atoms' orbitals, made orthogonal by Löwdin's method, and our own script averages over energy, so counts and shares are approximate.", "A shell's centre is the mean energy of the middle 80% of its filled states, over all its element's atoms, and its marks are the means around their 10% and 90% points. Its count includes its share of the bonds, so a formally empty shell has one too.", "In reality the 5f states of Np are much changed by spin–orbit coupling and by correlation, which are left out, so their figures are only a rough guide.", "The shares of the highest filled and the lowest empty state are means over any states that are degenerate with them. Those within 0.3 eV can differ, since a flatter band nearby can outweigh that state.", "The rest of the states lies in shells that aren't named, such as most elements' outer s, or in no orbital, as between the atoms. Most metals' empty p shells aren't projected on, so their neighbours' counts and shares take in part of that weight.", "The d shell of Np is wide enough to take in part of the neighbours' states, so its weight in the filled states can be too high.", "These states are calculated without spin–orbit coupling, which would split Hf 5d and Se 4p.", "The remaining notes are on the crystal's structure and ground state.", "A partly filled 5f shell has several states in r²SCAN, and a calculation can end in one that is up to 0.1 eV per atom above the lowest, with another gap and another ranking of the magnetic orders.", "The ground state's moments on neptunium are the spins alone, without the orbital moments that spin–orbit coupling brings. The real moments on neptunium, and their order, may be quite different, or they may vanish.", "r²SCAN puts the filled 5f levels of neptunium too high and the empty ones too low, so the real gap may be much wider than r²SCAN's.", "With spin–orbit coupling a gap in r²SCAN+rVV10 is usually too narrow, so it needn't be nearer the real one than the gap without.", "r²SCAN+rVV10 can choose the wrong magnetic order, or give one to a crystal that really has none."], "caution": "The crystal's structure or ground state is in some doubt; see the notes after the results.", "structure": {"cell": {"a": 7.57, "b": 8.287, "c": 11.067}, "sites": [["Np", "4a", 0, 0, 0], ["Hf", "4c", 0.25, 0.25, 0.25], ["Se", "8h", 0, 0.0213, 0.2542], ["Se", "8i", 0.2536, 0.25, 0.0088]], "relaxed_in": "r²SCAN+rVV10", "starting_structure": "a calculated one from the Alexandria database"}, "values": {"filled_shells": {"Np 6d": {"electrons_per_atom": 2.3, "centre_eV": null, "lower_mark_eV": null, "upper_mark_eV": -1.2}, "Np 5f": {"electrons_per_atom": 4.0, "centre_eV": -0.66, "lower_mark_eV": -1.7, "upper_mark_eV": -0.2}, "Hf 5d": {"electrons_per_atom": 2.6, "centre_eV": null, "lower_mark_eV": null, "upper_mark_eV": -1.3}, "Se 4p": {"electrons_per_atom": 4.4, "centre_eV": -1.97, "lower_mark_eV": -3.5, "upper_mark_eV": -0.6}}, "shares_within_0.3_eV_of_the_valence_band_top_percent": {"Np 5f": 57, "Se 4p": 38, "Hf 5d": 2, "Np 6d": 1, "the rest": 2}, "shares_within_0.3_eV_of_the_conduction_band_bottom_percent": {"Np 5f": 81, "Hf 5d": 8, "Se 4p": 7, "Np 6d": 2, "the rest": 2}, "shares_of_the_highest_filled_state_percent": {"Np 5f": 59, "Se 4p": 38, "Hf 5d": 1, "the rest": 2}, "shares_of_the_lowest_empty_state_percent": {"Np 5f": 89, "Hf 5d": 9, "Se 4p": 1, "the rest": 1}}, "ground_state": {"method": "r²SCAN+rVV10", "program": "our DFT code", "energy_above_hull_meV_per_atom": 73, "magnetic_order": "antiferromagnetic"}, "notes_on_the_results": {"notes": ["Part of Np 6d lies far down, among the s bands, which pull its lower mark down to −12.1 eV, and can pull its centre too, which comes out at −3.67 eV, so neither is given as a value.", "Part of Hf 5d lies far down, among the s bands, which pull its lower mark down to −9.8 eV, and can pull its centre too, which comes out at −2.98 eV, so neither is given as a value.", "Energies are from the valence-band top, and states are counted down to −12 eV, or −17 for Np 6d, Hf 5d and Se 4p. A shell may have gaps between its marks, so its centre is a mean and needn't be a level. Weight in a distant band can pull a mark far out, and the centre too.", "The remaining notes are on the crystal's structure and ground state.", "The ground state's band edges weren't searched for again with spin–orbit coupling, so its gap with that may be too wide."]}, "run_times": {"this_property": ["Our DFT code, r²SCAN+rVV10 single point with density of states, with its SCF unconverged (24 atoms, 5×5×5 k-mesh, 9×9×9 k-mesh for the density of states, spin-polarised): 25 min on 16 vCPUs (Intel Xeon).", "Our DFT code, r²SCAN+rVV10 single point with density of states (24 atoms, 5×5×5 k-mesh, 9×9×9 k-mesh for the density of states, spin-polarised): 35 min on 32 vCPUs (Intel Xeon).", "Together these used 25 vCPU-hours."]}}